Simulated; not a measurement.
{"formula": "InGaHfF6", "space_group": "C2", "property": "Pockels effect", "method": {"name": "r²SCAN perturbation theory for χ⁽²⁾, the Raman tensors, the Born charges and the vibrations at Γ, in a clamped cell at 0 K and at low optical frequency", "program": "The DFT code, with our own scripts for combining those by Veithen, Gonze and Ghosez's formula", "known_error": "In our tests of χ⁽²⁾, from which the electrons' part follows, on 17 crystals with gaps over 1.5 eV in r²SCAN, a main entry was typically 15% from the one measured with infrared light and at worst 3 times it, in NaNO₂, and small entries were far rougher."}, "notes": ["The electrons' response keeps r²SCAN's own gap, which is about 4.1 eV on its k-mesh, though a mesh can miss the band edges. The electrons' part of r doesn't rest on the vibrations, and is given for its own best directions.", "Here x lies along a, and z is normal to a and b.", "The values leave out spin–orbit coupling.", "The remaining notes are on the crystal's structure and ground state.", "The gap of a halide in r²SCAN is typically 25 to 35% too narrow, by our tests."], "caution": "The crystal's structure or ground state is in some doubt; see the notes after the results.", "values": {"largest_r_pm_per_V": null, "largest_n3r_pm_per_V": null, "largest_n3r_over_the_permittivity_along_the_field_pm_per_V": null, "largest_electrons_part_pm_per_V": 0.47, "refractive_indices_for_light_polarised": {"at θ = 19° from z and φ = 0° from x": 1.62, "along b": 1.659, "at θ = 71° from z and φ = 180° from x": 1.693}}, "structure": {"cell": {"a": 6.009, "b": 11.808, "c": 5.027, "beta": 87.19}, "sites": [["In", "2a", 0, 0, 0], ["Ga", "2b", 0, 0.348, 0.5], ["Hf", "2b", 0, 0.6941, 0.5], ["F", "4c", 0.1229, 0.5785, 0.2514], ["F", "4c", 0.1261, 0.8201, 0.2625], ["F", "4c", 0.2034, 0.2063, 0.3262]], "relaxed_in": "r²SCAN", "starting_structure": "a calculated one from the Alexandria database"}, "ground_state": {"method": "r²SCAN", "program": "dft", "energy_above_hull_meV_per_atom": 167, "magnetic_order": "none"}, "notes_on_the_results": {"notes": ["No r is given. A vibration at Γ is imaginary, at 57i cm⁻¹, so in r²SCAN the crystal would distort, unless zero-point motion or heat holds it. The ions' response is given only at a minimum. That vibration's kinetic energy is 83% F and 13% Ga. Moving the atoms along the vibration at 57i cm⁻¹ would lower the space group to P1.", "The remaining notes are on the crystal's structure and ground state.", "The crystal's relaxation moved far from the starting structure."]}, "run_times": {"this_property": ["r²SCAN DFPT Raman tensors and χ⁽²⁾ with their ground state (9 atoms, 3×3×3 k-mesh, 4×4×4 k-mesh for the density and further k-points of its own for the field's response): 1.9 min on 16 vCPUs (Intel Xeon).", "r²SCAN DFPT Γ-point phonons, permittivity and Born charges with their ground state (9 atoms, 48 k-points, further k-points of its own for the field's response): 13 s on 16 vCPUs (AMD EPYC).", "Together these used 34 vCPU-minutes."]}}